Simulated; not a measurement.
{"formula": "YCoSi2", "space_group": "Cmcm", "property": "surface energy and work function", "of": {"face": "(0 0 1)", "termination": "YCoSi2, with YCoSi2 at 1.98 Å beneath it as cut"}, "method": {"name": "r²SCAN on a slab", "program": "dft", "known_error": "In our r²SCAN tests, work functions were 0.2 eV too low on average and up to 0.7 (37 faces of 16 crystals), and five elements' mean surface energies within 21% of measurement; compounds' are untested."}, "notes": ["The slab has no spin, so any moment that Co would take up at the face is left out.", "The surface stress is rough: in our test on one face of a metal, it went from 0.8 to 1.9 N/m with the mesh and the thickness.", "The cut breaks 18.4 Y–Si (3.01 to 3.03 Å), 12.3 Y–Co (3.05 Å), 6.1 Co–Si (2.28 Å) and 3.1 Si–Si (2.43 Å) bonds per nm², for the two new faces together.", "The slab is bare and stoichiometric. A learned potential (PET-OMat) chose its cut and starting positions, from which r²SCAN relaxed it. A reconstruction may have been missed, and no other thickness was tried."], "values": {"surface_energy_J_per_m2": 1.57, "work_function_eV": 4.11, "tensile_surface_stress_averaged_over_directions_N_per_m": 2.3, "outer_atoms_move_out_from_slab_middle_A": {"Y": -0.1, "Co": 0.04, "Si": 0.0}}, "structure": {"cell": {"a": 4.024, "b": 16.178, "c": 3.958}, "sites": [["Y", "4c", 0, 0.1085, 0.25], ["Co", "4c", 0, 0.3205, 0.25], ["Si", "4c", 0, 0.4567, 0.25], ["Si", "4c", 0, 0.7501, 0.25]], "relaxed_in": "r²SCAN", "starting_structure": "a calculated one from the Materials Project", "slab": {"atoms": 24, "thickness_A": 11.9, "surface_cell": {"a": 4.02, "b": 8.34, "gamma": 76.0}}}, "ground_state": {"method": "r²SCAN", "program": "dft", "energy_above_hull_meV_per_atom": 0, "magnetic_order": "none"}, "run_times": {"this_property": ["The learned potential PET-OMat, first guess at the structure, which DFT may not use (8 atoms): 8 s on 4 vCPUs (Intel Xeon).", "The learned potential PET-OMat, screening and relaxations of candidate slabs, 4 runs (at most 112 atoms): from 27 s (1 face) to 4.7 min (13 faces) on 16 vCPUs, summing to 6.4 min.", "r²SCAN relaxation in a fixed cell, 3 runs (cell with vacuum): from 15 s (16 atoms, 90 k-points, 4 steps) to 28 s (24 atoms, 45 k-points, 5 steps) on 16 vCPUs (AMD EPYC), summing to 67 s.", "r²SCAN single point, 6 runs: from 17 s (8 atoms, 1,666 k-points) to 34 s (24 atoms, 98 k-points, cell with vacuum) on 16 vCPUs (AMD EPYC), summing to 2.3 min.", "Together these used 2.6 vCPU-hours.", "These runs were for 3 cuts of its faces together."]}}